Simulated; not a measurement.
{"formula": "Bi4Sb2S9", "space_group": "C2/c", "property": "lattice thermal conductivity", "of": {"temperature_K": 300}, "method": {"name": "the phonons' Boltzmann equation by relaxation times, with three-phonon and isotope scattering, and wave-like tunnelling between branches, on forces from r²SCAN+rVV10", "program": "The DFT code and phono3py 4.13, with our own scripts for the force constants", "known_error": "In our tests near 300 K, some in PBEsol, crystals that were too anharmonic for this method or had imaginary modes came out at 0.3 to 4 times the measured value."}, "notes": ["Bi and Sb are ordered here on sites with like surroundings, over which a real sample may mix them at random. The conductivity is the ordered model's. Scattering by disorder is left out, so the disordered alloy's may be several times lower, above all where it mixes unlike masses.", "An element's sites are numbered in the order in which the structure lists them.", "Wavevectors q are in the reciprocal axes of the conventional cell.", "The vibrations are calculated without spin–orbit coupling, which can shift them with such heavy atoms.", "The remaining notes are on the crystal's structure and ground state.", "Without spin–orbit coupling, the gap in r²SCAN+rVV10 of a compound of Pb, Bi or Po can be far wider than the real one, as it is in PbTe and Bi₂Te₃.", "With spin–orbit coupling a gap in r²SCAN+rVV10 is usually too narrow, so it needn't be nearer the real one than the gap without."], "caution": "Some of these results are doubtful; see the notes after them.", "values": {"conductivity_W_per_m_K": null}, "structure": {"cell": {"a": 11.401, "b": 7.698, "c": 18.958, "beta": 88.01}, "sites": [["Bi", "8f", 0.166, 0.0097, 0.4803], ["Bi", "8f", 0.163, 0.0125, 0.6793], ["Sb", "8f", 0.0095, 0.5002, 0.8457], ["S", "4e", 0, 0.7368, 0.25], ["S", "8f", 0.0174, 0.1599, 0.0731], ["S", "8f", 0.1506, 0.3332, 0.2657], ["S", "8f", 0.1582, 0.2522, 0.5791], ["S", "8f", 0.1767, 0.3496, 0.9035]], "relaxed_in": "r²SCAN+rVV10", "starting_structure": "a calculated one from the Alexandria database"}, "ground_state": {"method": "r²SCAN+rVV10", "program": "dft", "energy_above_hull_meV_per_atom": 75, "magnetic_order": "none"}, "notes_on_the_results": {"notes": ["The conductivity isn't settled, since the fitted force constants give imaginary phonons, among them one of 3i cm⁻¹ at q = (1, 0, 1/4) (in the Brillouin zone of C2/c), with 61% of its kinetic energy on Bi (35% on Bi1 and 26% on Bi2), 23% on S and 16% on Sb, which may be the fit's error or a real instability.", "With the imaginary modes simply left out, phono3py gives 0.65 W/(m K) at 300 K, as a mean over directions, with principal values from 0.56 to 0.83. That is by relaxation times and tunnelling, and without four-phonon scattering. It may be far off, and counts as no value. In our test in DFT, five real crystals with modes of up to 110i cm⁻¹ came out at 0.3 to 1.9 times their measured conductivities.", "Its harmonic spectrum, by frozen waves, leaves it unsettled whether any mode is imaginary. The lowest came out at 2i cm⁻¹ at the zone-boundary point q = (1, 0, 0).", "The remaining notes are on the crystal's structure and ground state.", "The ground state's band edges weren't searched for again with spin–orbit coupling, so its gap with that may be too wide."]}, "run_times": {"this_property": ["Drawing of randomly displaced supercells: 3 s on 4 vCPUs (AMD EPYC).", "r²SCAN+rVV10 single point, 74 runs: from 14 s (90 atoms, 3 k-points) to 1.9 min (150 atoms, 2×2×2 k-mesh) on 16 vCPUs, summing to 46 min.", "r²SCAN DFPT permittivity and Born charges with their ground state (30 atoms, 24 k-points, further k-points of its own for the field's response): 10 s on one H100 GPU.", "phono3py, harmonic phonons, after a fit of force constants to given forces (30 atoms, 210 q-points): 6.2 min on 16 vCPUs (AMD EPYC).", "phono3py, phonon Boltzmann transport by relaxation times with three-phonon scattering, after a fit of force constants to given forces (30 atoms, 210 q-points): 11 min on 16 vCPUs (AMD EPYC).", "Together these used 17 vCPU-hours and 10 s of an H100."]}}